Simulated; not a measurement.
{"material": "amorphous SiO₂/largely crystalline HfO₂ with an oxide layer of 50% Ga and 50% Ta", "family": "dipole layers between amorphous silica and largely crystalline hafnia", "design": {"dopant": "Ta", "codopant": "Ga", "share": 50}, "added_cations_1e14_per_cm2": {"Ga": 3.63, "Ta": 3.63}, "method": "Learned potentials made this structure. NEP89 quenched the two films, and PET-MAD relaxed them, and then, with every mass set to 25 u, melted the middle of the stack at 5000 K, held it at 3200 K for 4.5 ps, cooled it to 1400 K in 9 ps and then to 100 K, and relaxed it. r²SCAN at 500 eV (PAW, Γ point, dipole correction) then relaxed it for up to 12 steps, towards 0.12 eV/Å. Atoms tagged 0 stayed where the potentials put them, and those tagged 2 moved as one body. The undoped stacks' and crystalline oxides' values were calculated beforehand in the DFT code, with the same PAW files. A threshold shift is the vacuum step of a blank, which is the same stack with a layer of HfO₂, less this stack's.", "check_against_measurements": "This method missed its check: for six elements, differences between mean shifts were 0.32 V off, where 0.25 was allowed and predicting no change gives 0.44. That supports a large change's direction, and not its size. The other quantities are unchecked. No measured shift was compared for Ga.", "limits": "There is no silicon channel, gate metal or fixed charge, and the layer was put at the interface by hand. The potentials have no explicit long-range electrostatics. PET-MAD's energies favour large dipoles more than r²SCAN's do, so it probably exaggerates differences between layers. The slab's free faces can set its gap. The melt's height is fixed by an assumed volume for each oxide, which the added thickness mostly repeats.", "note": "This is one small glass. Its step scatters from glass to glass by 0.6 to 1.2 V, depending on the layer, so only the mean of many is a prediction. A state's shares are as the DFT code divides it among the atoms, and another division would give other shares.", "zero_of_the_shifts": "The blank only adds HfO₂ to HfO₂, which should shift nothing, yet its vacuum step lies 0.26 ± 0.05 V from that of the stack with no layer, for an unknown cause. So the zero of these shifts is unsure by about that much, and those from the blank were mostly more negative than the measured ones.", "threshold_shift_of_all_cells_V": {"mean": 0.022, "standard_error": 0.058, "cells": 127, "mean_from_the_stack_with_no_layer": 0.29}, "r2SCAN": {"vacuum_step_hafnia_less_silica_eV": -2.159, "slab_gap_eV": 4.074, "highest_filled_state_shares": {"Si": 0.0, "O": 0.94, "Hf": 0.04, "Ta": 0.0, "Ga": 0.0}, "lowest_empty_state_shares": {"Si": 0.0, "O": 0.41, "Hf": 0.5, "Ta": 0.09, "Ga": 0.01}, "threshold_shift_V": 0.65, "largest_force_left_eV_per_angstrom": 0.115, "dopants": {"Ga": {"effective_coordination_number": 4.17, "oxygen_bond_angstrom": 1.875, "share_of_its_oxygens_on_Si": 0.35, "share_of_its_oxygens_on_Hf": 0.65}, "Ta": {"effective_coordination_number": 4.38, "oxygen_bond_angstrom": 1.906, "share_of_its_oxygens_on_Si": 0.25, "share_of_its_oxygens_on_Hf": 0.62}}, "Si_O_Si_bridges": 42, "oxygens_on_one_Si": 13, "O_O_bonds": 0}, "structure_from_the_learned_potentials": {"cell_angstrom": [10.5, 10.5, 29.0], "elements": "Si O O O O O O Si O Si O O Si O Si Si O O O O O O O Si O Si Si Si O Si O O Si O Si O O O Si Si O O O O O O Si Si O O O O O O Si Si O O O O O Si Si O O O O Si O Si O Si O Hf Hf O Hf Hf Hf O O Hf Hf O O Hf Hf O Hf O O O O O O O Hf O Hf Hf O O O Hf O O O O O O Hf O O Hf O O O Hf O O O Hf O O O Hf O Hf O O O O O O O Hf Hf O Hf Hf O O O O Ta O O O O O O O O Ga Ta O Ta O Ga Ga Ga O O O Ta O O O", "tags": "000101010101000101100110101010011100000101101001111000110010110010111110122221212221221211212122211112212211221111111222222112211121212112212111111111111111111111111111", "positions_angstrom": [[4.192, 7.309, 6.15], [10.113, 2.678, 6.826], [5.676, 0.878, 5.028], [3.304, 5.152, 11.676], [7.445, 2.252, 6.533], [1.728, 2.223, 15.463], [2.158, 2.069, 6.304], [6.526, 7.51, 14.887], [2.629, 6.923, 5.922], [0.662, 2.534, 11.905], [1.363, 6.406, 8.25], [2.539, 7.98, 10.07], [7.486, 5.762, 8.484], [6.693, 7.176, 8.371], [5.198, 10.013, 5.847], [8.781, 1.619, 10.314], [8.448, 8.192, 6.283], [7.675, 4.963, 9.858], [8.677, 8.095, 11.021], [10.499, 6.681, 5.882], [5.989, 3.708, 5.16], [3.894, 3.34, 9.74], [0.132, 8.661, 9.348], [3.377, 1.341, 7.1], [6.839, 6.539, 13.573], [1.363, 6.176, 6.622], [7.638, 5.12, 13.655], [5.959, 2.256, 5.91], [5.576, 8.735, 14.489], [1.162, 3.162, 6.986], [6.44, 9.789, 6.868], [2.764, 8.8, 17.427], [1.108, 7.353, 9.594], [9.933, 2.59, 10.885], [8.837, 1.728, 7.13], [5.156, 6.067, 5.79], [8.263, 9.516, 8.686], [6.666, 4.734, 7.53], [5.213, 7.354, 8.988], [0.147, 4.725, 14.137], [4.788, 8.552, 5.243], [3.807, 3.966, 20.226], [4.759, 5.868, 9.546], [4.737, 2.256, 7.01], [7.409, 2.342, 10.811], [1.644, 3.34, 8.541], [6.424, 5.077, 5.936], [0.342, 1.757, 14.64], [5.914, 0.066, 18.029], [0.563, 1.387, 13.081], [0.637, 3.88, 12.799], [8.926, 6.031, 7.8], [8.643, 1.626, 8.738], [3.774, 10.405, 6.516], [4.351, 4.665, 10.557], [7.193, 3.936, 11.018], [4.245, 7.67, 7.747], [7.83, 5.786, 5.435], [5.085, 8.34, 10.244], [1.404, 4.589, 6.299], [3.423, 4.016, 14.124], [9.187, 9.187, 9.952], [8.938, 6.659, 6.29], [8.978, 0.225, 6.518], [3.439, 6.576, 15.172], [2.813, 1.052, 8.597], [0.52, 6.576, 10.896], [2.576, 2.435, 9.511], [1.953, 2.202, 10.992], [3.685, 8.439, 11.091], [5.661, 4.207, 11.386], [8.029, 9.513, 7.076], [2.348, 6.455, 18.044], [9.601, 1.516, 23.546], [4.353, 9.35, 22.445], [0.854, 7.911, 23.969], [6.102, 1.514, 23.546], [9.468, 6.877, 16.06], [9.601, 6.766, 23.545], [2.565, 0.269, 19.049], [2.603, 8.233, 22.152], [7.851, 9.352, 22.448], [2.602, 6.762, 23.542], [5.034, 8.029, 18.014], [0.849, 5.47, 23.911], [0.852, 4.099, 22.443], [9.185, 6.058, 19.797], [7.847, 5.472, 23.918], [9.697, 3.018, 19.624], [0.661, 9.133, 20.302], [7.853, 2.665, 23.972], [9.574, 7.278, 18.096], [6.102, 2.985, 22.157], [0.548, 8.062, 16.253], [7.853, 7.914, 23.972], [4.351, 7.911, 23.971], [7.851, 4.102, 22.446], [1.227, 5.989, 13.632], [2.527, 2.032, 20.19], [6.451, 0.63, 19.828], [8.299, 1.494, 19.635], [2.602, 2.982, 22.151], [4.35, 2.662, 23.97], [1.348, 1.093, 17.418], [7.847, 0.223, 23.921], [9.59, 0.263, 21.961], [0.098, 10.068, 18.022], [7.947, 7.951, 15.52], [0.854, 2.661, 23.97], [2.598, 0.258, 21.96], [2.428, 5.549, 19.833], [8.264, 4.254, 20.368], [4.645, 1.653, 19.804], [4.054, 9.693, 13.638], [2.52, 2.704, 18.272], [0.526, 1.449, 19.994], [3.465, 0.764, 16.686], [0.853, 9.349, 22.444], [9.601, 8.237, 22.157], [6.097, 0.262, 21.96], [0.849, 0.22, 23.913], [4.352, 4.1, 22.443], [2.599, 5.508, 21.959], [4.37, 1.186, 13.954], [6.579, 3.356, 18.149], [6.102, 6.763, 23.545], [6.096, 5.511, 21.959], [4.659, 3.277, 18.45], [2.377, 9.559, 14.457], [4.825, 9.446, 20.171], [4.352, 0.22, 23.916], [1.091, 3.884, 20.373], [6.103, 8.236, 22.157], [4.871, 3.042, 16.307], [9.59, 5.512, 21.96], [6.428, 4.615, 16.539], [9.684, 10.362, 19.804], [9.602, 2.987, 22.157], [2.602, 1.513, 23.543], [0.979, 8.088, 18.365], [4.352, 5.469, 23.915], [9.206, 5.601, 14.055], [8.368, 5.14, 16.616], [0.722, 6.625, 19.991], [4.033, 10.025, 18.064], [8.048, 4.404, 12.289], [9.193, 0.12, 10.769], [0.09, 0.403, 15.489], [10.244, 2.379, 17.612], [3.655, 7.6, 12.555], [0.427, 5.12, 15.761], [5.867, 6.514, 16.007], [6.866, 4.126, 14.641], [9.854, 3.962, 16.753], [3.645, 2.421, 15.085], [9.907, 3.1, 14.833], [5.61, 7.668, 19.778], [3.683, 9.92, 11.704], [10.013, 7.491, 12.097], [0.676, 9.198, 14.812], [3.928, 6.734, 16.964], [4.671, 5.174, 17.751], [7.289, 6.836, 19.695], [10.115, 8.261, 13.685], [3.053, 5.891, 13.483], [4.171, 6.668, 20.218], [7.789, 9.541, 20.283], [9.934, 4.692, 18.533]]}, "structure_after_r2SCAN": {"cell_angstrom": [10.5, 10.5, 29.0], "elements": "Si O O O O O O Si O Si O O Si O Si Si O O O O O O O Si O Si Si Si O Si O O Si O Si O O O Si Si O O O O O O Si Si O O O O O O Si Si O O O O O Si Si O O O O Si O Si O Si O Hf Hf O Hf Hf Hf O O Hf Hf O O Hf Hf O Hf O O O O O O O Hf O Hf Hf O O O Hf O O O O O O Hf O O Hf O O O Hf O O O Hf O O O Hf O Hf O O O O O O O Hf Hf O Hf Hf O O O O Ta O O O O O O O O Ga Ta O Ta O Ga Ga Ga O O O Ta O O O", "tags": "000101010101000101100110101010011100000101101001111000110010110010111110122221212221221211212122211112212211221111111222222112211121212112212111111111111111111111111111", "positions_angstrom": [[4.192, 7.309, 6.15], [10.113, 2.678, 6.826], [5.676, 0.878, 5.028], [3.389, 5.194, 11.652], [7.445, 2.252, 6.533], [1.955, 2.342, 15.378], [2.158, 2.069, 6.304], [6.733, 7.66, 14.779], [2.629, 6.923, 5.922], [0.74, 2.593, 11.856], [1.363, 6.406, 8.25], [2.536, 8.036, 10.065], [7.486, 5.762, 8.484], [6.693, 7.176, 8.371], [5.198, 10.013, 5.847], [8.843, 1.629, 10.306], [8.448, 8.192, 6.283], [7.699, 4.944, 9.836], [8.735, 8.144, 11.076], [10.499, 6.681, 5.882], [5.989, 3.708, 5.16], [3.931, 3.358, 9.697], [0.131, 8.655, 9.308], [3.377, 1.341, 7.1], [7.042, 6.676, 13.472], [1.363, 6.176, 6.622], [7.822, 5.249, 13.564], [5.959, 2.256, 5.91], [5.76, 8.868, 14.383], [1.162, 3.162, 6.986], [6.44, 9.789, 6.868], [3.109, 8.89, 17.309], [1.121, 7.368, 9.581], [10.002, 2.613, 10.848], [8.837, 1.728, 7.13], [5.156, 6.067, 5.79], [8.263, 9.516, 8.686], [6.666, 4.734, 7.53], [5.213, 7.354, 8.988], [0.332, 4.834, 14.039], [4.788, 8.552, 5.243], [4.099, 4.1, 20.14], [4.799, 5.868, 9.54], [4.737, 2.256, 7.01], [7.482, 2.334, 10.854], [1.644, 3.34, 8.541], [6.424, 5.077, 5.936], [0.538, 1.887, 14.608], [6.19, 0.23, 17.931], [0.66, 1.472, 13.056], [0.765, 3.964, 12.707], [8.926, 6.031, 7.8], [8.643, 1.626, 8.738], [3.774, 10.405, 6.516], [4.409, 4.658, 10.535], [7.246, 3.929, 11.008], [4.245, 7.67, 7.747], [7.83, 5.786, 5.435], [5.102, 8.376, 10.21], [1.404, 4.589, 6.299], [3.632, 4.12, 14.088], [9.209, 9.194, 9.943], [8.938, 6.659, 6.29], [8.978, 0.225, 6.518], [3.639, 6.681, 15.114], [2.813, 1.052, 8.597], [0.549, 6.6, 10.893], [2.613, 2.448, 9.486], [2.028, 2.215, 10.974], [3.707, 8.525, 11.042], [5.71, 4.18, 11.37], [8.029, 9.513, 7.076], [2.64, 6.578, 17.948], [9.906, 1.658, 23.45], [4.659, 9.491, 22.349], [1.16, 8.052, 23.873], [6.407, 1.656, 23.45], [9.725, 7.063, 15.924], [9.906, 6.907, 23.448], [2.879, 0.385, 18.964], [2.908, 8.375, 22.056], [8.156, 9.494, 22.352], [2.908, 6.904, 23.446], [5.379, 8.174, 17.939], [1.154, 5.612, 23.815], [1.158, 4.241, 22.347], [9.494, 6.21, 19.694], [8.152, 5.614, 23.822], [9.989, 3.155, 19.531], [0.942, 9.27, 20.22], [8.158, 2.806, 23.876], [9.874, 7.423, 17.998], [6.408, 3.127, 22.06], [0.829, 8.216, 16.177], [8.159, 8.055, 23.876], [4.657, 8.052, 23.874], [8.156, 4.244, 22.35], [1.415, 6.073, 13.54], [2.836, 2.162, 20.107], [6.745, 0.771, 19.726], [8.6, 1.629, 19.545], [2.908, 3.124, 22.055], [4.655, 2.803, 23.874], [1.614, 1.252, 17.355], [8.153, 0.365, 23.824], [9.896, 0.405, 21.865], [0.42, 10.195, 17.937], [8.154, 8.095, 15.421], [1.16, 2.803, 23.874], [2.903, 0.4, 21.864], [2.734, 5.678, 19.732], [8.577, 4.401, 20.278], [4.948, 1.804, 19.748], [4.242, 9.846, 13.518], [2.818, 2.834, 18.197], [0.833, 1.578, 19.849], [3.724, 0.907, 16.592], [1.158, 9.491, 22.348], [9.906, 8.379, 22.061], [6.403, 0.404, 21.864], [1.154, 0.362, 23.817], [4.657, 4.242, 22.347], [2.904, 5.65, 21.863], [4.636, 1.318, 13.869], [6.871, 3.498, 18.061], [6.408, 6.904, 23.449], [6.402, 5.653, 21.862], [4.954, 3.414, 18.362], [2.591, 9.783, 14.398], [5.14, 9.592, 20.08], [4.658, 0.361, 23.82], [1.388, 4.017, 20.282], [6.408, 8.377, 22.061], [5.118, 3.199, 16.231], [9.895, 5.654, 21.863], [6.69, 4.784, 16.478], [9.98, 10.489, 19.696], [9.907, 3.128, 22.061], [2.908, 1.655, 23.447], [1.278, 8.208, 18.262], [4.657, 5.61, 23.819], [9.406, 5.731, 13.888], [8.616, 5.343, 16.537], [1.032, 6.765, 19.896], [4.325, 10.153, 17.962], [8.139, 4.456, 12.229], [9.271, 0.134, 10.744], [0.295, 0.541, 15.464], [10.519, 2.534, 17.516], [3.762, 7.711, 12.509], [0.616, 5.288, 15.652], [6.078, 6.666, 15.908], [7.085, 4.279, 14.594], [10.088, 4.133, 16.676], [3.895, 2.52, 15.027], [10.119, 3.242, 14.8], [5.922, 7.804, 19.702], [3.733, 10.024, 11.618], [10.086, 7.523, 12.121], [0.899, 9.366, 14.742], [4.214, 6.895, 16.874], [4.964, 5.329, 17.708], [7.601, 6.976, 19.596], [10.339, 8.308, 13.708], [3.234, 5.988, 13.433], [4.46, 6.823, 20.135], [8.078, 9.677, 20.194], [10.227, 4.831, 18.438]]}, "run_times": ["melt and quench of 2 cells with the learned potential PET-MAD, 64 runs (168 atoms): 1,980 to 5,431 s each on 4 vCPUs (AMD EPYC, Intel Xeon).", "r²SCAN relaxation, 128 runs (168 atoms): 87 to 1,129 s each on 16 vCPUs (AMD EPYC, Intel Xeon).", "HSE06 single point, 4 runs (168 atoms): 411 to 964 s each on 16 vCPUs (AMD EPYC, Intel Xeon)."]}